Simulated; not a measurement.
{"formula": "MgCO3", "space_group": "R-3c", "property": "the elastic constants, and the bulk, shear and Young's moduli", "method": {"name": "small strains, starting from the crystal as relaxed in PBE+D3", "program": "our DFT code", "run_in": "PBE+D3", "as_run": ["Our DFT code strained the relaxed crystal, in PBE+D3."], "by_quantity": ["bulk modulus: PBE+D3, Hill's mean"], "in_general": "The cell is strained slightly along each independent direction, its atoms are relaxed, and the elastic constants are read from the stresses, in the ground state's own method and magnetic order. The moduli are Hill's means for a dense polycrystal at 0 K. They say how a perfect crystal gives at first, and nothing of when it yields or breaks. Our DFT code, VASP or ABINIT gives the forces and stresses, and our own scripts fit the constants to them. Outside our DFT code they also relax the atoms, and they correct VASP's stress for its cutoff."}, "notes": ["Our DFT code strained the relaxed crystal, in PBE+D3."], "values": {"bulk_modulus_in_GPa": 108, "shear_modulus_in_GPa": 66, "Young's_modulus_in_GPa": 165}, "structure": {"cell": {"a": 4.662, "c": 15.022}, "sites": [["Mg", "6b", 0, 0, 0], ["C", "6a", 0, 0, 0.25], ["O", "18e", 0.2771, 0, 0.25]], "relaxed_in": "PBE+D3", "starting_structure": "a measured one from the Crystallography Open Database"}, "notes_on_the_results": {"notes": ["Elastic constants in GPa (atoms relaxed under strains of about 1%, x along a and y in the plane of a and b): C₁₁ = 248, C₁₂ = 70.0, C₁₃ = 55.7, C₃₃ = 148, C₄₄ = 54.3, C₁₄ = 18.8.", "A polycrystal, by Hill's mean: bulk modulus 108 GPa, shear modulus 66.3 GPa, Young's modulus 165 GPa, Poisson's ratio 0.25."]}, "run_times": {"this_calculation": ["Our DFT code, PBE+D3 relaxation in a fixed cell for the elastic constants, 4 runs (10 atoms, 200 k-points): from 14 s (4 steps) to 38 s (5 steps) on 4 vCPUs (Intel Xeon), summing to 86 s."]}}